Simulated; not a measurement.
{"formula": "Rh4SnSb", "space_group": "Cmcm", "property": "orbital make-up of the electronic states", "method": {"name": "r²SCAN, with Löwdin's projections of the states", "program": "our DFT code", "known_error": "In our tests on 61 crystals, our DFT code and VASP agreed within 0.05 eV on a centre and 1 point on a share nine times in ten, but another choice of orbitals often changes a share by 10 to 60% of itself, and typically moves a centre by 0.1 eV, or by 0.3 for an early metal's d and 0.7 for a metal's p."}, "notes": ["Our DFT code projects the states on free atoms' orbitals, made orthogonal by Löwdin's method, and our own script averages over energy, so counts and shares are approximate.", "A shell's centre is the mean energy of the middle 80% of its filled states, over all its element's atoms, and its marks are the means around their 10% and 90% points. Its count includes its share of the bonds, so a formally empty shell has one too.", "Energies are from the Fermi level, and states are counted down to −12 eV, or −17 for Sn 5s, Sn 5p, Sb 5s and Sb 5p. A shell may have gaps between its marks, so its centre is a mean and needn't be a level. Weight in a distant band can pull a mark far out, and the centre too.", "Densities of states are of both spins, and are converged to about 5%, except beside narrow peaks and in dips. Those at the Fermi level are averaged over about 0.1 eV, so beside a steep edge they take in its tail.", "The rest of the states lies in shells that aren't named, such as most elements' outer s, or in no orbital, as between the atoms. Most metals' empty p shells aren't projected on, so their neighbours' counts and shares take in part of that weight.", "These states are calculated without spin–orbit coupling, which would split Sb 5p and Sn 5p."], "values": {"filled_shells": {"Rh 4d": {"electrons_per_atom": 8.4, "centre_eV": -2.54, "lower_mark_eV": -4.9, "upper_mark_eV": -0.7}, "Sn 5s": {"electrons_per_atom": 1.3, "centre_eV": -8.58, "lower_mark_eV": -9.8, "upper_mark_eV": -3.8}, "Sn 5p": {"electrons_per_atom": 2.5, "centre_eV": -4.35, "lower_mark_eV": -6.7, "upper_mark_eV": -2.0}, "Sb 5s": {"electrons_per_atom": 1.5, "centre_eV": -10.75, "lower_mark_eV": -11.7, "upper_mark_eV": -5.1}, "Sb 5p": {"electrons_per_atom": 3.1, "centre_eV": -4.9, "lower_mark_eV": -6.6, "upper_mark_eV": -1.8}}, "states_at_the_fermi_level_per_eV_per_atom": 0.7, "mean_states_per_eV_per_atom_in_ranges_from_the_fermi_level": {"−1.5 to 0 eV": 1.21, "−0.3 to 0 eV": 0.79, "0 to 0.3 eV": 0.5, "0 to 1.5 eV": 0.51}, "shares_at_the_fermi_level_percent": {"Rh 4d": 89, "Sb 5p": 3, "Sn 5p": 3, "Sb 5s": 1, "Sn 5s": 1, "the rest": 3}, "states_at_the_fermi_level_per_eV_per_atom_of_its_element": {"Rh 4d": 0.94, "Sn 5s": 0.039, "Sn 5p": 0.12, "Sb 5s": 0.04, "Sb 5p": 0.14}}, "structure": {"cell": {"a": 4.03, "b": 12.91, "c": 7.344}, "sites": [["Rh", "4a", 0, 0, 0], ["Rh", "4c", 0, 0.156, 0.25], ["Rh", "8f", 0, 0.3407, 0.0355], ["Sn", "4c", 0, 0.5168, 0.25], ["Sb", "4c", 0, 0.7979, 0.25]], "relaxed_in": "r²SCAN", "starting_structure": "a calculated one from the Alexandria database"}, "ground_state": {"method": "r²SCAN", "program": "our DFT code", "energy_above_hull_meV_per_atom": 36, "magnetic_order": "none"}, "notes_on_the_results": {"notes": ["Within 1.5 eV of the Fermi level the density of states, per eV and atom and averaged over about 0.1 eV, is highest (1.87) at −1.10 eV. Within 1.5 eV of the Fermi level it is lowest (0.28) at the upper end of that range."]}, "run_times": {"this_property": ["Our DFT code, r²SCAN single point with density of states (12 atoms, 405 k-points, 2,601-point k-mesh for the density of states): 49 s on 16 vCPUs (AMD EPYC)."]}}